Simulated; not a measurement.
{"formula": "In2CrF5", "space_group": "P-1", "property": "band gap", "method": {"name": "HSE06, without phonons or spin–orbit coupling", "program": "dft", "known_error": "In our tests on 44 magnetic insulators of 3d metals, HSE06 missed the measured gap, mostly an edge of absorption, by 0.7 eV on average, and was usually too wide."}, "notes": ["The least direct gap is taken within one spin.", "HSE06 with spin–orbit coupling isn't set up here for magnets.", "Spin–orbit coupling, which is left out, may change this gap.", "Coordinates of k are in the reciprocal axes of the conventional cell.", "The remaining notes are on the crystal's structure and ground state.", "r²SCAN+U can choose the wrong magnetic order, or give one to a crystal that really has none."], "caution": "The crystal's structure or ground state is in some doubt; see the notes after the results.", "structure": {"cell": {"a": 5.46, "b": 7.249, "c": 7.869, "alpha": 112.44, "beta": 105.66, "gamma": 99.53}, "sites": [["In", "2i", 0.3159, 0.1091, 0.6674], ["In", "2i", 0.3806, 0.6386, 0.6809], ["Cr", "1a", 0, 0, 0], ["Cr", "1c", 0, 0.5, 0], ["F", "2i", 0.1353, 0.3819, 0.7964], ["F", "2i", 0.1384, 0.773, 0.0149], ["F", "2i", 0.1623, 0.1577, 0.2769], ["F", "2i", 0.3222, 0.1284, 0.982], ["F", "2i", 0.3377, 0.5576, 0.1966]], "relaxed_in": "r²SCAN+U (U = 1 eV on Cr)", "starting_structure": "a guess, made by putting other elements into another crystal's structure, and relaxing or resizing it with learned potentials"}, "values": {"band_gap_eV": 1.57, "gap_type": "indirect", "valence_top_at": "zone-boundary point k = (0, 0, 0.5)", "conduction_bottom_at": "Γ", "least_direct_gap_eV": 1.62, "least_direct_gap_at": "zone-boundary point k = (0, 0, 0.5)", "band_gap_with_spin_orbit_eV": null, "sizes_of_the_largest_moments_within_atomic_spheres_μB": {"Cr": 2.44}}, "ground_state": {"method": "r²SCAN+U", "program": "dft", "energy_above_hull_meV_per_atom": 9, "band_gap_eV": 0.87, "magnetic_order": "ferromagnetic", "kind_of_order_is_decided_in_this_method": false}, "notes_on_the_results": {"notes": ["Both edges belong to the majority spin.", "The remaining notes are on the crystal's structure and ground state.", "The magnetic order is undecided, since the lowest states are too close to rank with confidence.", "The gap depends on the order: in r²SCAN+U and on the same k-points, another state, with opposed spins and no net moment, has a gap that is 0.12 eV wider."]}, "run_times": {"this_property": ["HSE06 single point with band energies (16 atoms, 36 k-points, bands at 3 k-points, spin-polarised): 61 s on 16 vCPUs (AMD EPYC)."]}}